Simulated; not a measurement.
{"formula": "Lu2Si2O7", "space_group": "C2/m", "property": "phonon spectrum", "method": {"name": "harmonic phonons by finite displacements in r²SCAN", "program": "The DFT code for the forces and phonopy 4.13 for the interpolation, with our own scripts for the force constants and sums", "known_error": "In our tests of r²SCAN on insulators without moments, the highest optical frequency at Γ, without any longitudinal shift, was typically 1.3% from the measured one (91 crystals) and the entropy at 298 K 1.2% (62), with nine in ten within about 6 and 4%, but one soft polar mode was 30% too low."}, "notes": ["The force constants are from frozen waves at 6 distinct wavevectors, on a superlattice that is at least 9 Å across.", "The LO–TO splitting is from Born charges and ε∞ found by perturbation theory with r²SCAN.", "The optical frequencies at Γ are without the shift of the longitudinal modes.", "On a superlattice under 10 Å across the displacements may be off by 5% or more, since it has few of the long waves on which they rest.", "The sums over the modes are given whether or not the crystal survives to each temperature, and leave out anharmonicity and thermal expansion.", "An instability between the calculated wavevectors could be missed, as could a weak one to a uniform strain.", "The Debye temperature is that of a Debye spectrum with the same mean frequency, and can lie far from the usual one, which rests on the sound waves.", "The dispersion's lines are in the reciprocal axes of the conventional cell, and run from Γ up to the wave that doubles the primitive cell. A point with * is interpolated, which is least sure for the lowest branches, and can make a real mode imaginary. At ζ = 0 the longitudinal modes have their shift for that direction. On a superlattice under 10 Å across, a low mode with * can be off by half or more, as one was in our test of HfVGe.", "Wavevectors q are in the reciprocal axes of the conventional cell.", "The remaining notes are on the crystal's structure and ground state.", "The gap in r²SCAN is typically 20 to 30% too narrow, by our tests."], "values": {"has_imaginary_modes": false, "highest_frequency_cm-1": 1172, "optical_frequencies_at_gamma_cm-1": [91, 139, 145, 156, 164, 198, 206, 224, 250, 281, 307, 363, 374, 379, 412, 434, 468, 482, 492, 495, 519, 567, 668, 847, 887, 911, 923, 923, 950, 1107], "highest_longitudinal_frequency_at_gamma_cm-1": 1172, "frequencies_at_zone_boundary_cm-1": {"q = (1, 0, 1/2)": [59, 63, 98, 103, 127, 136, 161, 165, 185, 224, 227, 259, 284, 316, 345, 359, 364, 422, 433, 455, 473, 512, 515, 534, 556, 679, 849, 893, 920, 936, 957, 966, 1112], "q = (1/2, 1/2, 0)": [59, 86, 99, 106, 141, 149, 161, 164, 198, 211, 242, 253, 274, 327, 343, 365, 421, 422, 443, 448, 468, 480, 521, 567, 579, 658, 855, 899, 925, 927, 959, 963, 1142], "q = (0, 0, 1/2)": [76, 93, 98, 115, 148, 152, 163, 169, 196, 222, 234, 291, 292, 340, 351, 351, 357, 414, 450, 456, 483, 490, 517, 527, 547, 669, 875, 896, 909, 912, 928, 1046, 1122], "q = (1/2, 1/2, 1/2)": [76, 91, 102, 119, 121, 145, 157, 163, 203, 212, 227, 281, 283, 300, 336, 371, 404, 422, 436, 447, 465, 518, 534, 546, 548, 652, 846, 890, 913, 940, 941, 1001, 1121], "q = (1, 0, 0)": [83, 89, 107, 114, 151, 158, 187, 189, 193, 210, 235, 260, 260, 347, 372, 375, 382, 412, 458, 465, 473, 474, 487, 497, 577, 684, 859, 879, 922, 923, 968, 1005, 1113]}, "dispersion_cm-1": {"(ζ, 0, 0)": {"ζ = 0": [0, 0, 0, 91, 139, 145, 156, 169, 198, 223, 224, 265, 281, 307, 363, 374, 390, 412, 434, 472, 482, 492, 519, 567, 611, 668, 853, 887, 923, 923, 950, 953, 1160], "ζ = 1/2*": [79, 83, 87, 109, 136, 152, 158, 165, 195, 221, 230, 248, 283, 326, 346, 364, 420, 432, 434, 455, 464, 481, 512, 574, 574, 669, 861, 884, 914, 943, 956, 960, 1146], "ζ = 1": [83, 89, 107, 114, 151, 158, 187, 189, 193, 210, 235, 260, 260, 347, 372, 375, 382, 412, 458, 465, 473, 474, 487, 497, 577, 684, 859, 879, 922, 923, 968, 1005, 1113]}, "(0, ζ, 0)": {"ζ = 0": [0, 0, 0, 91, 145, 149, 156, 164, 198, 206, 234, 250, 281, 361, 363, 374, 379, 412, 434, 468, 482, 495, 514, 519, 585, 668, 847, 911, 923, 923, 950, 1016, 1107], "ζ = 1/2*": [44, 68, 90, 102, 152, 157, 161, 175, 192, 211, 238, 252, 270, 360, 361, 377, 380, 414, 435, 469, 476, 495, 503, 503, 579, 676, 851, 899, 921, 925, 955, 1012, 1110], "ζ = 1": [83, 89, 107, 114, 151, 158, 187, 189, 193, 210, 235, 260, 260, 347, 372, 375, 382, 412, 458, 465, 473, 474, 487, 497, 577, 684, 859, 879, 922, 923, 968, 1005, 1113]}, "(0, 0, ζ)": {"ζ = 0": [0, 0, 0, 91, 139, 145, 156, 166, 198, 213, 224, 281, 307, 323, 363, 374, 379, 412, 434, 477, 482, 492, 497, 519, 567, 668, 854, 887, 923, 923, 950, 1039, 1122], "ζ = 1/4*": [61, 64, 89, 101, 125, 149, 160, 167, 196, 217, 230, 282, 313, 322, 360, 363, 370, 420, 424, 480, 485, 485, 508, 516, 561, 669, 863, 891, 917, 918, 939, 1043, 1122], "ζ = 1/2": [76, 93, 98, 115, 148, 152, 163, 169, 196, 222, 234, 291, 292, 340, 351, 351, 357, 414, 450, 456, 483, 490, 517, 527, 547, 669, 875, 896, 909, 912, 928, 1046, 1122]}}, "density_of_states": {"bin_width_cm-1": 100, "percent_of_modes": [8, 18, 13, 11, 15, 10, 3, 0, 6, 11, 1, 3]}, "mean_frequency_cm-1": 449, "mean_frequency_by_element_cm-1": {"Lu": 138, "Si": 593, "O": 497}, "debye_temperature_of_the_mean_frequency_K": 862, "widest_gap_cm-1": 155, "branch_groups": [{"branches": 25, "range_cm-1": [0, 619], "kinetic_energy_percent": {"O": 63, "Lu": 24, "Si": 13}}, {"branches": 1, "range_cm-1": [650, 685], "kinetic_energy_percent": {"Si": 55, "O": 44}}, {"branches": 6, "range_cm-1": [840, 1057], "kinetic_energy_percent": {"O": 68, "Si": 32}}, {"branches": 1, "range_cm-1": [1107, 1172], "kinetic_energy_percent": {"O": 84, "Si": 16}}], "zero_point_energy_meV_per_atom": 83.5, "vibrational_free_energy_meV_per_atom": {"50 K": 83, "100 K": 82, "200 K": 73, "298 K": 59, "600 K": -19, "1000 K": -176}, "vibrational_entropy_J_per_K_mol_atoms": {"50 K": 1.3, "100 K": 4.6, "200 K": 11.5, "298 K": 17.5, "600 K": 31.4, "1000 K": 43.1}, "isochoric_heat_capacity_J_per_K_mol_atoms": {"50 K": 2.8, "100 K": 7.0, "200 K": 13.2, "298 K": 17.0, "600 K": 22.0, "1000 K": 23.8}, "isochoric_specific_heat_at_298_K_J_per_g_K": 0.361, "mean_on_site_force_constant_N_per_m": {"Lu": 263, "Si": 725, "O": 310}, "rms_displacement_along_one_axis_at_298_K_Å": {"Lu": 0.065, "Si": 0.063, "O": 0.087}, "rms_displacement_along_one_axis_at_0_K_Å": {"Lu": 0.03, "Si": 0.039, "O": 0.056}, "rms_displacement_by_axis_at_298_K_Å": {"Lu": {"a": 0.062, "b": 0.062, "c": 0.072}, "Si": {"a": 0.06, "b": 0.068, "c": 0.06}, "O": {"a": 0.08, "b": 0.094, "c": 0.086}}}, "structure": {"cell": {"a": 6.758, "b": 8.83, "c": 4.727, "beta": 102.08}, "sites": [["Lu", "4g", 0, 0.3075, 0], ["Si", "4i", 0.22, 0, 0.4114], ["O", "2c", 0, 0, 0.5], ["O", "4i", 0.3846, 0, 0.7154], ["O", "8j", 0.2362, 0.1516, 0.2197]], "relaxed_in": "r²SCAN", "starting_structure": "a measured one from the Crystallography Open Database"}, "ground_state": {"method": "r²SCAN", "program": "dft", "energy_above_hull_meV_per_atom": 0, "magnetic_order": "none"}, "notes_on_the_results": {"notes": ["The zone's boundary is listed only where a wave doubles the cell. The softest mode there has 76% of its kinetic energy on Lu and 24% on O. O moves furthest."]}, "run_times": {"this_property": ["r²SCAN single point, 90 runs: from 15 s (11 atoms, 96 k-points) to 89 s (22 atoms, 48 k-points) on 4 vCPUs, summing to 61 min.", "r²SCAN DFPT permittivity and Born charges with their ground state (11 atoms, 75 k-points): 89 s on 16 vCPUs (AMD EPYC).", "phonopy, phonon spectrum and thermal properties from given force constants (11 atoms): 9 s on 4 vCPUs (Intel Xeon).", "phonopy, phonon density of states from given force constants (11 atoms): 4 s on 4 vCPUs (Intel Xeon).", "phonopy, phonon dispersion from given force constants (11 atoms): 2 s on 4 vCPUs (Intel Xeon).", "Together these used 4.5 vCPU-hours."]}}